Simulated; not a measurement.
{"material": "Fd-3m ZrW₂(111) on Fd-3m HfW₂(111)", "family": "joints between two conductors", "design": {"substrate": "HfW2", "film": "ZrW2", "fit": 1}, "method": "One abrupt interface between two stoichiometric slabs in vacuum, at 0 K, with the film strained to the substrate. Indices are on the axes of each space group's standard setting. Each crystal was relaxed beforehand in r²SCAN+rVV10 in VASP. The learned potential PET-MAD ranked its faces and endings, and with D3 chose the arrangement, and but for magnetic metals and some other magnets set the film's thinning and inner displacements and each slab's far face, which DFT holds as they are. r²SCAN+rVV10 in our DFT code (PAW, 480 eV, dipole correction) relaxed up to 6 Å on each side of the interface, and the same atoms of each slab alone, for up to three pairs of endings. The values are those of the pair with the highest work of separation less the cost of its two cuts, which is the potential's less what the bare slabs gain in DFT.", "check_against_measurements": {"summary": "The works were compared with published values for 30 pairs. The 6 pairs of solid elements, whose values rest on estimated surface energies, were 0.27 J/m² off (root mean square), but the 24 of a metal on a carbide, nitride or boride, mostly measured as liquid drops and then raised by 28% (the median by which the solid metals' calculated surface energies exceed their liquids' measured surface tensions), were 1.3 J/m² too high on average, and their differences hardly beat predicting none (1.15 against 1.26 J/m²). The work functions of 41 faces, nearly all of elements, were 0.31 eV off, and 0.11 eV too low on average. Works between other compounds, and the distance, are unchecked. About a fifth of the library was added after this comparison: most of its magnets, ordered alloys and semimetals, every crystal of over 24 atoms, and those with Pr, Nd or a noble gas.", "properties": {"work of separation": {"bar": "missed, with an error in a change of 1.18 J/m², against a bar of 0.45 and 1.44 for predicting no change", "least_change_taken_as_resolved": "1.45 J/m²"}, "contact potential": {"bar": "missed, with an error in a change of 0.41 eV, against a bar of 0.30 and 0.82 for predicting no change", "least_change_taken_as_resolved": "0.45 eV"}}}, "warnings": ["Nothing tests how far the two crystals would react in time, or whether this interface could be grown. Other faces, endings or oxygen contents can give very different values."], "substrate": {"formula": "HfW2", "space_group": "Fd-3m", "lattice_lengths_A": [7.558, 7.558, 7.558], "face": "(111)", "cells_in_the_ending": 1, "outer_planes_before_relaxing": "Hf, W at 0.5 Å, Hf at 1.1 Å, W₃ at 2.7 Å", "on_the_relaxed_bare_face": "each element's outermost atom lies at a depth of 0.0 Å for Hf and 0.4 Å for W", "bare_work_function_eV": 3.74}, "film": {"formula": "ZrW2", "space_group": "Fd-3m", "lattice_lengths_A": [7.607, 7.607, 7.607], "face": "(111)", "cells_in_the_ending": 1, "outer_planes_before_relaxing": "W₃, Zr at 1.6 Å, W at 2.2 Å, Zr at 2.7 Å", "on_the_relaxed_bare_face": "each element's outermost atom lies at a depth of 0.0 Å for W and 1.5 Å for Zr", "note": "The lattice lengths are the unstrained crystal's, and the bare levels the strained film's.", "bare_work_function_eV": 5.11}, "fit": "1 cell of ZrW₂(111) on 1 of HfW₂(111), with [01-1] along [10-1], in 24.7 Å² and 36 atoms; the film is strained by −0.6% and −0.6% in the plane and +0.5% along its normal", "values": {"work_of_separation_J_per_m2": 7.38, "shortest_distance_across_A": 2.67, "contact_potential_eV": 1.37}, "standard_errors": {}, "definitions": {"work_of_separation_J_per_m2": "The energy to part the interface into two relaxed slabs, with the film still strained.", "shortest_distance_across_A": "The shortest distance between an atom of the substrate and one of the film.", "contact_potential_eV": "The film's work function less the substrate's, on the bare faces that join."}, "search": ["the learned potential PET-MAD, with D3's dispersion, relaxed 126 placings of 9 pairs of endings, and has a work of separation of 7.20 J/m² for this one", "HfW₂ ends, before relaxing and in one cell of its face, in Hf, W at 0.5 Å, Hf at 1.1 Å, W₃ at 2.7 Å", "ZrW₂ ends, before relaxing and in one cell of its face, in W₃, Zr at 1.6 Å, W at 2.2 Å, Zr at 2.7 Å"], "other_endings": ["in the same DFT with HfW₂ ending in W₃, Hf at 1.6 Å, W at 2.2 Å, Hf at 2.7 Å and ZrW₂ ending in Zr, W at 0.5 Å, Zr at 1.1 Å, W₃ at 2.7 Å, which ranks 0.31 J/m² behind: contact potential −1.54 eV and work of separation 7.11 J/m², with a bare work function of 5.12 eV for HfW₂, a bare work function of 3.57 eV for ZrW₂ and W–W nearest across (its joined cell's furthest atom, of W, moved 0.01 Å)", "in the same DFT with HfW₂ ending in Hf, W₃ at 1.6 Å, which ranks 2.01 J/m² behind: contact potential +2.14 eV and work of separation 5.70 J/m², with a bare work function of 2.98 eV for HfW₂ and W–W nearest across (its joined cell's furthest atom, of Hf, moved 0.45 Å)"], "bonding": "shortest distance across 2.67 Å (W–W, the film's atom first); contacts within 1.17 times their covalent radii and 0.7 Å of both atoms' shortest: W–W 12.1 per nm² at 2.67–2.68 Å, W–Hf 36.4 per nm² at 3.13–3.14 Å, Zr–Hf 4.0 per nm² at 3.30 Å", "structure": {"cell_A": [[5.344, 0.0, 0.0], [-2.672, 4.628, 0.0], [0.0, 0.0, 38.4]], "symbols": "W W W Hf W Hf W W W Hf W Hf W W W Hf W Hf Zr W Zr W W W Zr W Zr W W W Zr W Zr W W W", "substrate_atoms": 18, "positions_from_the_learned_potential_A": [[4.04, 0.75, 6.97], [1.32, 0.75, 6.97], [2.67, 3.11, 6.97], [0.0, 3.08, 8.45], [2.67, 1.54, 9.08], [-2.67, 4.63, 9.58], [1.34, 2.31, 11.25], [-1.33, 2.31, 11.25], [-0.0, 4.63, 11.25], [0.0, 0.0, 12.89], [-0.0, 3.09, 13.44], [2.67, 1.54, 13.98], [-1.34, 3.86, 15.62], [1.33, 3.86, 15.62], [-0.0, 1.54, 15.62], [2.67, 1.54, 17.27], [5.34, 0.0, 17.81], [-0.01, 3.09, 18.36], [-0.02, 3.1, 31.43], [5.33, 0.01, 30.93], [2.66, 1.56, 30.44], [-0.01, 1.56, 28.84], [-1.35, 3.87, 28.84], [1.32, 3.87, 28.84], [2.66, 1.55, 27.17], [-0.02, 3.09, 26.63], [5.33, 0.01, 26.07], [2.66, 0.01, 24.41], [1.32, 2.32, 24.42], [3.99, 2.32, 24.41], [5.33, 0.01, 22.76], [2.66, 1.55, 22.21], [-0.01, 3.09, 21.65], [2.66, 3.09, 20.0], [4.0, 0.78, 20.0], [1.33, 0.78, 20.0]], "relaxed_positions_A": [[4.04, 0.75, 6.97], [1.32, 0.75, 6.97], [2.67, 3.11, 6.97], [0.0, 3.08, 8.45], [2.67, 1.54, 9.08], [-2.67, 4.63, 9.58], [1.34, 2.31, 11.25], [-1.33, 2.31, 11.25], [0.0, 4.63, 11.25], [0.0, 0.0, 12.89], [-0.0, 3.09, 13.44], [2.67, 1.54, 13.98], [-1.34, 3.86, 15.62], [1.33, 3.86, 15.62], [-0.0, 1.54, 15.62], [2.67, 1.54, 17.26], [5.34, 0.0, 17.81], [-0.0, 3.09, 18.35], [-0.01, 3.1, 31.42], [5.34, 0.01, 30.93], [2.67, 1.56, 30.43], [-0.01, 1.56, 28.83], [-1.34, 3.86, 28.83], [1.32, 3.86, 28.83], [2.66, 1.55, 27.17], [-0.01, 3.09, 26.62], [5.33, 0.0, 26.06], [2.66, 0.0, 24.41], [1.32, 2.32, 24.41], [4.0, 2.32, 24.41], [5.34, 0.0, 22.75], [2.66, 1.55, 22.2], [-0.01, 3.09, 21.64], [2.67, 3.09, 19.99], [4.0, 0.78, 19.99], [1.33, 0.78, 19.99]], "largest_force_eV_per_A": 0.03}, "run_times": ["structure search with the learned potential PET-MAD and D3 (36 atoms): 179 s on 16 vCPUs (AMD EPYC).", "r²SCAN+rVV10 relaxation of a slab in our DFT code, 8 runs (18 to 36 atoms): 27 to 182 s each on 16 vCPUs (AMD EPYC, Intel Xeon).", "r²SCAN+rVV10 single point of a slab in our DFT code, 8 runs (18 to 36 atoms): 17 to 86 s each on 16 vCPUs (AMD EPYC)."]}